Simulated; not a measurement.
{"formula": "SrAu5Al", "space_group": "I-4m2", "property": "electric field gradients and quadrupole couplings", "method": {"name": "r²SCAN", "program": "dft", "known_error": "These runs use's own PAW data, which differ from the ground state's."}, "notes": ["The gradients are for atoms at rest. Vzz is the tensor's principal value of largest size. A coupling is the size of eQVzz/h, for the isotope's tabulated quadrupole moment Q (Stone, IAEA, INDC(NDS)-0833, 2021). A site's number counts its element's sites in the structure's order.", "Spin–orbit coupling is left out, which can move the gradients at and beside Au. In our tests it moved some heavy elements' by next to nothing, and Bi's in Bi₂Se₃ by over half."], "caution": "Some of these results are doubtful; see the notes after them.", "structure": {"cell": {"a": 7.176, "c": 5.327}, "sites": [["Sr", "2a", 0, 0, 0], ["Au", "2c", 0, 0.5, 0.25], ["Au", "8g", 0.3045, 0.3045, 0], ["Al", "2d", 0, 0.5, 0.75]], "relaxed_in": "r²SCAN", "starting_structure": "a guess, made by putting other elements into another crystal's structure, and relaxing or resizing it with learned potentials"}, "values": {"sites": {"Sr": {"Vzz_1e21_V_per_m2": -1.04, "asymmetry": 0.0, "isotope": "87Sr", "quadrupole_coupling_size_MHz": 7.66, "highest_NQR_line_MHz": 1.28}, "Au1": {"Vzz_1e21_V_per_m2": 3.61, "asymmetry": 0.0, "Vzz_axis": "along c (towards a neighbouring Al)", "isotope": "197Au", "quadrupole_coupling_size_MHz": 47.8, "highest_NQR_line_MHz": 23.9}, "Au2": {"Vzz_1e21_V_per_m2": 15.0, "asymmetry": 0.63, "Vzz_axis": "at right angles to c (towards a neighbouring Sr)", "isotope": "197Au", "quadrupole_coupling_size_MHz": 198, "highest_NQR_line_MHz": 105}, "Al": {"Vzz_1e21_V_per_m2": -1.3, "asymmetry": 0.0, "isotope": "27Al", "quadrupole_coupling_size_MHz": 4.62, "highest_NQR_line_MHz": 1.39}}}, "ground_state": {"method": "r²SCAN", "program": "dft", "energy_above_hull_meV_per_atom": 12, "magnetic_order": "none"}, "notes_on_the_results": {"notes": ["By Löwdin's projections in the DFT code, Au1's d orbitals hold 9.70 electrons, and dxy + dx²−y² − (dxz + dyz)/2 − dz² is +0.08, with z along the axis of Vzz; Au2's d orbitals hold 9.71 electrons, and dxy + dx²−y² − (dxz + dyz)/2 − dz² is −0.02, with z along the axis of Vzz. These counts move charge from anions to cations, so they compare only between sites with like neighbours, and to about 0.03 electron. A positive imbalance makes Vzz more positive, but uneven p orbitals, which aren't counted, often outweigh it.", "The gradient at Au1 and Au2 is less sure than the known error says. Those of linear gold(I) were 11 to 38% too small, and those of square-planar gold(III) up to 1.9 mm/s off, most of all where the measured one is near zero.", "At Sr and Al, a coarser mesh of k-points may change the gradient by up to a quarter, or by 0.04 × 10²¹ V/m² where it is small."]}, "run_times": {"this_property": ["r²SCAN single point with electric field gradients (7 atoms, 2,916 k-points): 60 s on 4 vCPUs (Intel Xeon).", "r²SCAN single point with electric field gradients on a coarser k-mesh as a check (7 atoms, 1,372 k-points): 52 s on 4 vCPUs (Intel Xeon).", "r²SCAN single point (7 atoms, 640 k-points): 21 s on 4 vCPUs (AMD EPYC).", "Together these used 8.9 vCPU-minutes."]}}